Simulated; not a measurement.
{"formula": "AuGe2", "space_group": "Pnnm", "property": "plasma frequency and Fermi velocity", "method": {"name": "r²SCAN", "program": "The DFT code and BoltzTraP2 26.3.1", "known_error": "In our tests on 28 metals, its plasma frequencies missed the measured ones by 13% in the median and were mostly too high, most of all in the magnets Fe and FeSn, at 1.7 and 2.6 times the measured."}, "notes": ["BoltzTraP2 interpolated the bands from 728 irreducible k-points. The sums over the Fermi surface are at 300 K, without spin–orbit coupling. The plasma frequency is Drude's, unscreened. All electrons are taken to have one mean free path λ, which isn't calculated. Correlations that make electrons heavier are left out."], "structure": {"cell": {"a": 5.201, "b": 6.435, "c": 3.563}, "sites": [["Au", "2a", 0, 0, 0], ["Ge", "4g", 0.1763, 0.3696, 0]], "relaxed_in": "r²SCAN", "starting_structure": "a calculated one from the Alexandria database"}, "values": {"plasma_frequency_eV": 5.59, "rms_fermi_velocity_1e5_m_per_s": 9.73, "resistivity_times_mean_free_path_1e-16_ohm_m2": 15.9, "lowest_plasma_frequency_eV": 3.69, "highest_plasma_frequency_eV": 6.68, "resistivity_times_mean_free_path_along_best_axis_1e-16_ohm_m2": 10.9, "resistivity_times_mean_free_path_along_worst_axis_1e-16_ohm_m2": 36.3}, "ground_state": {"method": "r²SCAN", "program": "dft", "energy_above_hull_meV_per_atom": 83, "magnetic_order": "none"}, "notes_on_the_results": {"notes": ["The plasma frequency is 6.68 eV along c, 5.97 along a and 3.69 along b, with a root mean square of 5.59. On their own k-mesh, these sums have 0.25 states per eV and atom at the Fermi level.", "The resistivity times λ is 10.9 × 10⁻¹⁶ Ω m² along c, 14.4 along a and 36.3 along b, with a harmonic mean of 15.9."]}, "run_times": {"this_property": ["r²SCAN single point with band energies (6 atoms, 360 k-points, bands at 120 k-points): 16 s on 4 vCPUs (AMD EPYC).", "r²SCAN single point with band energies, 4 runs (6 atoms, 360 k-points): from 7 s (bands at 280 k-points) to 12 s (bands at 320 k-points) on 16 vCPUs (AMD EPYC), summing to 38 s.", "BoltzTraP2, band interpolation and Boltzmann transport, 3 runs (6 atoms, 6 bands): from 16 s (120 irreducible k-points) to 20 s (728 irreducible k-points) on 4 vCPUs (AMD EPYC), summing to 55 s.", "Together these used 15 vCPU-minutes."]}}